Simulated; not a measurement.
{"formula": "Ni2InGa", "space_group": "P6_3/mmc", "property": "electric field gradients and quadrupole couplings", "method": {"name": "r²SCAN", "program": "our DFT code", "known_error": "In our tests on 74 crystals, 83 quadrupole couplings of various elements lay typically 10% from the measured ones, and within 25% four times in five, though small ones can be far off."}, "notes": ["The gradients are for atoms at rest. Vzz is the tensor's principal value of largest size. A coupling is the size of eQVzz/h, for the isotope's tabulated quadrupole moment Q (Stone, IAEA, INDC(NDS)-0833, 2021).", "Spin–orbit coupling is left out, which can move the gradients at and beside In. In our tests it moved some heavy elements' by next to nothing, and Bi's in Bi₂Se₃ by over half.", "The gradient at Ni is less sure than the known error says. In our repeats of gradients over 0.3 × 10²¹ V/m² that passed our other checks, our DFT code's and VASP's sizes differed by over a quarter at 17 of 48 sites of Ni and 12 of 44 of Ir, against 4% of all others."], "caution": "Some of these results are doubtful; see the notes after them.", "values": {"sites": {"Ni": {"Vzz_1e21_V_per_m2": -1.95, "asymmetry": 0.0, "isotope": "61Ni", "quadrupole_coupling_size_MHz": 7.66, "highest_NQR_line_MHz": 3.83}, "In": {"Vzz_1e21_V_per_m2": -5.47, "asymmetry": 0.0, "isotope": "115In", "quadrupole_coupling_size_MHz": 102, "highest_NQR_line_MHz": 17.0}, "Ga": {"Vzz_1e21_V_per_m2": 13.1, "asymmetry": 0.0, "Vzz_axis": "along c", "isotope": "69Ga", "quadrupole_coupling_size_MHz": 54.0, "highest_NQR_line_MHz": 27.0}}}, "structure": {"cell": {"a": 4.041, "c": 8.049}, "sites": [["Ni", "4f", "1/3", "2/3", 0.5813], ["In", "2c", "1/3", "2/3", 0.25], ["Ga", "2a", 0, 0, 0]], "relaxed_in": "r²SCAN", "starting_structure": "a calculated one from the Alexandria database"}, "ground_state": {"method": "r²SCAN", "program": "our DFT code", "energy_above_hull_meV_per_atom": 21, "magnetic_order": "none"}, "notes_on_the_results": {"notes": ["By Löwdin's projections, Ga's p orbital along the axis of Vzz holds 0.59 electrons, and the two across it 0.86 each on average. These counts move charge from anions to cations, so they compare only between sites with like neighbours, and to about 0.03 electron. In our tests such counts followed large changes of a gradient, but not always those of about 10%.", "At Ni and In, a coarser mesh of k-points may change the gradient by up to a quarter, or by 0.04 × 10²¹ V/m² where it is small."]}, "run_times": {"this_property": ["Our DFT code, r²SCAN single point with electric field gradients (8 atoms, 4,000 k-points): 13 s on 16 vCPUs (AMD EPYC).", "Our DFT code, r²SCAN single point with electric field gradients (8 atoms, 2,048 k-points): 29 s on 4 vCPUs (AMD EPYC).", "Our DFT code, r²SCAN single point (8 atoms, 864 k-points): 18 s on 4 vCPUs (AMD EPYC).", "Together these used 6.6 vCPU-minutes."]}}